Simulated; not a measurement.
{"formula": "RbBeVSe3", "space_group": "Cmcm", "property": "band gap", "method": {"name": "HSE06, without phonons or spin–orbit coupling", "program": "dft", "known_error": "In our tests on 44 magnetic insulators of 3d metals, HSE06 missed the measured gap, mostly an edge of absorption, by 0.7 eV on average, and was usually too wide."}, "notes": ["Whether the gap is direct is judged in the zone of the magnetic cell, which is twice as large as the crystal's primitive cell and folds its bands.", "HSE06 can open a false gap in a magnetic chalcogenide, pnictide or intermetallic compound of V, Cr, Fe, Co or Ni that is really a metal, or make a real gap far too wide: in one of our tests three times the measured one.", "The remaining notes are on the crystal's structure and ground state.", "r²SCAN can choose the wrong magnetic order, or give one to a crystal that really has none."], "structure": {"cell": {"a": 3.719, "b": 15.285, "c": 10.026}, "sites": [["Rb", "4c", 0, 0.2581, 0.25], ["Be", "4c", 0, 0.5338, 0.25], ["V", "4a", 0, 0, 0], ["Se", "4c", 0, 0.9464, 0.25], ["Se", "8f", 0, 0.3895, 0.5606]], "relaxed_in": "r²SCAN", "starting_structure": "a calculated one from the Open Quantum Materials Database"}, "values": {"band_gap_eV": 1.23, "gap_type": "direct", "least_direct_gap_eV": 1.23}, "ground_state": {"method": "r²SCAN", "program": "dft", "energy_above_hull_meV_per_atom": 18, "band_gap_eV": 0.36, "magnetic_order": "antiferromagnetic"}, "run_times": {"this_property": ["HSE06 single point with band energies (24 atoms, 12 k-points, bands at 7 k-points, spin-polarised): 1.7 min on 32 vCPUs (Intel Xeon)."]}}